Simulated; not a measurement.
{"reaction": "Ge(acac)2 + H2O → Ge(OH)(acac) + Hacac", "what": "Exchange of acac in bis(acetylacetonato)germanium with H2O, in the gas", "ligands": {"acac": "acetylacetonato", "OH": "hydroxo"}, "about": "Each species is calculated as one uncharged molecule in vacuum, in its lowest form found, whatever its form in a real solid, liquid or vapour. Molecules are chosen to fill series, and some have never been made.", "series": ["Exchange of acac in M(acac)2 with H2O, in the gas", "Exchange of X in GeX2 with H2O, in the gas"], "method": {"program": "The DFT code, in Gaussian basis sets, with all electrons and scalar relativity (X2C).", "structures": "Shapes, conformers and spins were searched with the learned potential OrbMol-v2. The lowest few of each spin were then relaxed in PBE0-D3(BJ), which also gave the harmonic vibrations. That used x2c-TZVPPall on C and H, and the energies' basis on other atoms.", "energies": "Single points on those structures, each with a search for lower electronic states, in x2c-TZVPPall (quadruple zeta from K on) with added diffuse functions, and with no counterpoise correction. Open shells are unrestricted, and so is a singlet where that lowers it. Each species has the spin that is lowest in ωB97M-V, which is the main method. ωB97M(2) is a double hybrid.", "CCSD(T)": "On restricted Hartree–Fock orbitals, in x2c-TZVPPall, plus MP2's change on going to x2c-QZVPPall with added diffuse functions. Hf to Hg instead have cc-pwCVTZ-PP and cc-pwCVQZ-PP, with core potentials. The valence is correlated, with any shells just under it, and the rest is frozen. It isn't extrapolated to a complete basis.", "thermal_terms": "An ideal gas at 1 bar, of rigid rotors with PBE0-D3(BJ)'s unscaled harmonic vibrations. The entropy of modes under about 100 cm⁻¹ is damped by Grimme's formula. Only one conformer counts, so entropies and free energies of floppy molecules are rough. All the methods share these terms, and the spin–orbit shift.", "charges_and_bond_orders": "Intrinsic charges and spin populations come from the DFT code's own form of intrinsic atomic orbitals, and bond orders are Wiberg–Mayer indices in similar orbitals.", "spin_orbit_coupling": "Only degenerate radicals' first-order lowering is counted, from their PBE0 orbitals, or for a free atom from the DFT code's built-in PBE atom."}, "check_against_measurements": "This reaction counts as unchecked, as the check had too few cases like it. On 30 measured exchange enthalpies (nearly all the mean, per ligand, of replacing all of a centre's halides, methyls or hydrides with HF or water), ωB97M-V is off by a mean of 5 kJ/mol (11%), and passes the marks that were set beforehand.", "check_of_the_search": "Of 139 random reactions that were searched again, with 2.5 times the effort and other random starts, 0 of 263 species and 2 of 32 saddles came out over 4 kJ/mol lower. The largest fall in a barrier was 41 kJ/mol (13%). The reaction enthalpies moved by a mean of 0.1 kJ/mol (0.04%). That leaves out 1 whose repeat hadn't ended.", "products_less_reactants": {"enthalpy_at_298_K_kJ_per_mol": {"ωB97M-V": 7.5, "PBE0-D3(BJ)": -0.8, "r²SCAN-D4": -0.7, "ωB97M(2)": 5.9, "CCSD(T)": 6.3}, "agreement": "The 5 values leave its sign open, as at least one is within 4 kJ/mol of zero. They span 8 kJ/mol, or 111% of ωB97M-V's.", "its_parts_kJ_per_mol": {"ωB97M-V electronic energy": 6.2, "spin–orbit shift": 0.0, "PBE0-D3(BJ) zero-point energy": 6.7, "heating to 298 K": -5.4}, "PBE0-D3(BJ)_entropy_at_298_K_J_per_mol_K": 46, "ωB97M-V_Gibbs_energy_at_1_bar_kJ_per_mol": {"298 K": -6, "500 K": -17, "700 K": -27}, "D3(BJ)_dispersion's_part_of_PBE0's_value_kJ_per_mol": 13.7}, "barrier": {"path": "One step, in the reactant's spin, in which one molecule of the co-reactant binds to the centre, and passes a hydrogen to the leaving ligand's donor atom. No other mechanism was searched, and one may be faster. Any complex of the two reactants isn't calculated here. Where a Lewis acid meets a base such as NH3 or H2O, the barrier from their complex can be higher by 100 kJ/mol or more.", "search": "It's the lowest found in 24 tries with the learned potential OrbMol-v2, refined in ωB97M-V. It was followed downhill to both sides in ωB97M-V too. ", "check_against_measurements": "This kind of step is unchecked, as the check had no such case. A check on 9 measured activation energies (of β-hydride elimination from alkyls of B, Al and Ga, and of the decay of SiH4, Si2H6 and GeH4) missed its marks, as only 5 gave a saddle in PBE0. With ωB97M-V added for such saddles, 9 of the same cases give one, and ωB97M-V is off by a mean of 10 kJ/mol (6.3%), and most on Si2H6, whose saddle lies under its products. Its changes between like molecules are 83% off, and too few are clear for a verdict.", "notes": ["PBE0-D3(BJ) gave no saddle here that could be followed down to both sides, so for this barrier the structures and vibrations of the saddle and the reactants are ωB97M-V's."], "from_the_separate_reactants_to_the_saddle_without_tunnelling": {"enthalpy_at_298_K_kJ_per_mol": {"ωB97M-V": 33.8, "PBE0-D3(BJ)": 23.0, "r²SCAN-D4": 22.3, "ωB97M(2)": 38.3, "CCSD(T)": 38.5}, "agreement": "The 5 values agree on its sign. They span 16 kJ/mol, or 48% of ωB97M-V's.", "its_parts_kJ_per_mol": {"ωB97M-V electronic energy": 36.8, "spin–orbit shift": 0.0, "ωB97M-V zero-point energy": 2.2, "heating to 298 K": -5.2}, "ωB97M-V_entropy_at_298_K_J_per_mol_K": -144, "ωB97M-V_Gibbs_energy_at_1_bar_kJ_per_mol": {"298 K": 77, "500 K": 107, "700 K": 137}, "D3(BJ)_dispersion's_part_of_PBE0's_value_kJ_per_mol": -3.4}, "saddle_in_ωB97M-V_with_PBE0's_charges_and_orders": {"imaginary_wavenumber_cm⁻¹": 196, "breaking": [{"bond": "O–H", "length_Å": 1.389, "order": 0.28}, {"bond": "Ge–O", "length_Å": 3.58, "order": 0.0}], "forming": [{"bond": "O–H", "length_Å": 1.077, "order": 0.54}, {"bond": "Ge–O", "length_Å": 1.927, "order": 0.61}], "moving_hydrogen's_intrinsic_charge_e": 0.38, "centre's_intrinsic_charge_e": 0.86, "atoms_Å": "Ge 0.000 0.000 0.000; C 4.109 0.956 -0.190; C 2.931 0.088 -0.527; O 1.855 0.438 0.117; C 3.070 -0.935 -1.423; C 2.052 -1.879 -1.777; C 2.411 -2.916 -2.815; O 0.916 -1.889 -1.291; H 5.011 0.644 -0.710; H 4.280 0.922 0.886; H 3.879 1.990 -0.451; H 4.042 -1.059 -1.879; H 2.510 -2.433 -3.789; H 1.633 -3.672 -2.865; H 3.370 -3.381 -2.585; C -3.699 3.167 -2.507; C -2.481 2.383 -2.118; O -1.952 2.818 -1.032; C -2.067 1.342 -2.942; C -0.882 0.597 -2.841; C -0.550 -0.410 -3.903; O -0.039 0.738 -1.909; H -4.431 3.106 -1.702; H -4.142 2.814 -3.433; H -3.423 4.216 -2.611; H -2.689 1.152 -3.803; H -0.491 -1.391 -3.427; H -1.273 -0.429 -4.712; H 0.443 -0.186 -4.295; O -0.311 1.836 0.495; H -1.167 2.327 -0.482; H 0.518 2.325 0.480"}}, "rates": {"method": "Transition-state theory for this one path, with no tunnelling or recrossing, for a free precursor molecule in 100 Pa of the co-reactant. It's capped where the step or its reverse would outrun the collisions of hard spheres 5 Å across. Where the two bind by over about 90 kJ/mol, most of the precursor can be held as their complex, and reacts more slowly than this. It's the forward rate alone, in the high-pressure limit, so a small molecule at a reactor's pressure can be far slower, and a surface far faster. The rates aren't checked against measurements, and an error of 10 kJ/mol changes one 8-fold at 300 °C. The methods share their entropies, whose error can be tenfold too, and isn't in the spread.", "200 °C": {"log10_of_the_rate_per_s": {"ωB97M-V": -1.4, "PBE0-D3(BJ)": -0.2, "r²SCAN-D4": -0.1, "ωB97M(2)": -1.9, "CCSD(T)": -1.9}, "spread_across_methods_in_powers_of_ten": 1.8, "in_ωB97M-V": {"set_by": "the saddle", "ΔH_kJ_per_mol": 33, "log10_of_the_prefactor_of_exp(−ΔH/RT)_per_s": 2.3}}, "300 °C": {"log10_of_the_rate_per_s": {"ωB97M-V": -0.7, "PBE0-D3(BJ)": 0.3, "r²SCAN-D4": 0.4, "ωB97M(2)": -1.1, "CCSD(T)": -1.1}, "spread_across_methods_in_powers_of_ten": 1.5, "in_ωB97M-V": {"set_by": "the saddle", "ΔH_kJ_per_mol": 33, "log10_of_the_prefactor_of_exp(−ΔH/RT)_per_s": 2.4}}, "400 °C": {"log10_of_the_rate_per_s": {"ωB97M-V": -0.2, "PBE0-D3(BJ)": 0.7, "r²SCAN-D4": 0.7, "ωB97M(2)": -0.5, "CCSD(T)": -0.5}, "spread_across_methods_in_powers_of_ten": 1.3, "in_ωB97M-V": {"set_by": "the saddle", "ΔH_kJ_per_mol": 34, "log10_of_the_prefactor_of_exp(−ΔH/RT)_per_s": 2.4}}}, "species": [{"species": "Ge(acac)2", "name": "bis(acetylacetonato)germanium", "formula": "C10H14GeO4", "spin": "singlet", "spins_tried": ["singlet", "triplet"], "starts_relaxed": {"by the learned potential": 38, "by DFT, until clearly higher": 4}, "in_PBE0-D3(BJ)": {"bonds_to_the_centre": [{"ligand": "acac", "count": 2, "binds": "by 2 of its 2 possible donor atoms", "distances_Å": {"Ge–O": [1.951, 2.171]}, "sum_of_those_bonds'_orders": 0.91, "ligand's_intrinsic_charge_e": -0.42}], "angles_degrees": {"O–Ge–O": [80, 84, 92, 158]}, "centre's_charge_e": {"intrinsic": 0.84, "Bader": 1.41}, "dipole_moment_D": 4.37, "highest_filled_level_eV": -6.62, "orbital_gap_eV": 5.27, "zero_point_energy_kJ_per_mol": 590.8, "entropy_at_298_K_J_per_mol_K": 565, "strongest_harmonic_infrared_bands_[cm⁻¹,km/mol]": [[1301, 163], [1445, 273], [1574, 862], [1654, 658], [1677, 394]], "atoms_Å": "Ge 0.000 0.000 0.000; C 3.954 0.793 -1.266; C 2.794 -0.074 -0.896; O 1.849 0.549 -0.293; C 2.809 -1.423 -1.197; C 1.829 -2.335 -0.752; C 2.001 -3.794 -1.055; O 0.811 -2.011 -0.098; H 4.749 0.234 -1.757; H 4.347 1.268 -0.365; H 3.605 1.590 -1.926; H 3.665 -1.811 -1.728; H 2.976 -4.024 -1.482; H 1.222 -4.093 -1.761; H 1.847 -4.373 -0.144; C 0.005 -0.329 -4.214; C -0.045 0.397 -2.907; O -0.265 -0.364 -1.898; C 0.127 1.767 -2.865; C -0.056 2.543 -1.702; C 0.059 4.035 -1.796; O -0.326 2.068 -0.575; H 0.803 -1.074 -4.176; H 0.173 0.342 -5.054; H -0.933 -0.868 -4.360; H 0.326 2.279 -3.795; H 0.947 4.348 -1.242; H 0.137 4.388 -2.823; H -0.802 4.495 -1.309"}}, {"species": "H2O", "name": "water", "formula": "H2O", "smiles": "O", "spin": "singlet"}, {"species": "Ge(OH)(acac)", "name": "(acetylacetonato)(hydroxo)germanium", "formula": "C5H8GeO3", "spin": "singlet", "spins_tried": ["singlet", "triplet"], "starts_relaxed": {"by the learned potential": 38, "by DFT, until clearly higher": 4}, "in_PBE0-D3(BJ)": {"bonds_to_the_centre": [{"ligand": "OH", "count": 1, "distances_Å": {"Ge–O": 1.814}, "bond_order": 0.84, "relaxed_force_constant_N_per_m": 303, "ligand's_intrinsic_charge_e": -0.47}, {"ligand": "acac", "count": 1, "binds": "by 2 of its 2 possible donor atoms", "distances_Å": {"Ge–O": [1.966, 1.967]}, "sum_of_those_bonds'_orders": 1.06, "ligand's_intrinsic_charge_e": -0.34}], "angles_degrees": {"O–Ge–O": [89, 92]}, "centre's_charge_e": {"intrinsic": 0.81, "Bader": 1.34}, "dipole_moment_D": 2.55, "highest_filled_level_eV": -6.7, "orbital_gap_eV": 5.03, "zero_point_energy_kJ_per_mol": 331.4, "entropy_at_298_K_J_per_mol_K": 432, "strongest_harmonic_infrared_bands_[cm⁻¹,km/mol]": [[628, 99], [844, 111], [1424, 221], [1590, 516], [1643, 539]], "atoms_Å": "Ge 0.000 0.000 0.000; O 1.375 -0.943 -0.715; H 1.808 -1.487 -0.056; C -1.869 -0.778 -3.720; C -1.056 -0.037 -2.709; O -1.174 -0.452 -1.512; C -0.257 1.032 -3.104; C 0.474 1.819 -2.218; C 1.241 2.998 -2.720; O 0.542 1.627 -0.961; H -2.910 -0.806 -3.395; H -1.803 -0.334 -4.711; H -1.516 -1.811 -3.761; H -0.239 1.295 -4.151; H 1.086 3.172 -3.783; H 2.303 2.829 -2.531; H 0.951 3.885 -2.154"}}, {"species": "Hacac", "name": "acetylacetone (enol)", "formula": "C5H8O2", "smiles": "CC(=O)/C=C(/C)O", "spin": "singlet"}], "run_times": ["search over shapes, conformers and spins, with the learned potential OrbMol-v2, 4 runs (3 to 29 atoms): 13 to 318 s each on 4 vCPUs (AMD EPYC).", "PBE0-D3(BJ) relaxations and vibrations, in the DFT code (29 atoms): 615 s on 16 vCPUs (AMD EPYC).", "single points in four functionals, with PBE0's charges and bond orders, in the DFT code, 3 runs (29 to 32 atoms): 177 to 205 s each on 16 vCPUs (AMD EPYC).", "PBE0-D3(BJ) relaxations and vibrations, in the DFT code, 2 runs (3 to 15 atoms): 7 to 47 s each on 4 vCPUs (AMD EPYC).", "single points in four functionals, with PBE0's charges and bond orders, in the DFT code, 3 runs (3 to 15 atoms): 9 to 66 s each on 4 vCPUs (AMD EPYC).", "PBE0-D3(BJ) relaxations and vibrations, in the DFT code (17 atoms): 335 s on 8 vCPUs (AMD EPYC).", "single points in four functionals, with PBE0's charges and bond orders, in the DFT code (17 atoms): 134 s on 8 vCPUs (AMD EPYC).", "CCSD(T) in a triple-zeta basis, and MP2 in a quadruple-zeta one, in the DFT code, 3 runs (29 to 32 atoms): 58 to 70 s each on one H200.", "CCSD(T) in a triple-zeta basis, and MP2 in a quadruple-zeta one, in the DFT code, 2 runs (3 atoms): 3 to 4 s each on 4 vCPUs (AMD EPYC).", "CCSD(T) in a triple-zeta basis, and MP2 in a quadruple-zeta one, in the DFT code, 2 runs (15 to 17 atoms): 54 to 433 s each on 16 vCPUs (AMD EPYC).", "search for the saddle point, with the learned potential OrbMol-v2 (32 atoms): 1,559 s on 4 vCPUs (AMD EPYC).", "PBE0-D3(BJ) saddle search and vibrations, in the DFT code (32 atoms): 1,588 s on 16 vCPUs (AMD EPYC).", "ωB97M-V saddle search, relaxations and vibrations, in the DFT code (32 atoms): 1,278 s on 32 vCPUs (Intel Xeon)."]}